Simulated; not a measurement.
{"formula": "Mn2SnBr6", "space_group": "C2/m", "property": "band gap", "method": {"name": "HSE06, without phonons or spin–orbit coupling, but for the values that name the coupling", "program": "dft", "known_error": "We have no test on such magnets, and in our tests on 44 magnetic insulators of 3d metals HSE06 missed the measured gap by 0.7 eV on average."}, "notes": ["Whether the gap is direct is judged in the zone of the magnetic cell, which is twice as large as the crystal's primitive cell and folds its bands.", "Excitations within a partly filled d shell can absorb light far below this gap.", "That is with the moments along c, and is only an estimate, since a magnet's band edges may be other states in the two methods.", "The remaining notes are on the crystal's structure and ground state.", "r²SCAN+U+rVV10 can choose the wrong magnetic order, or give one to a crystal that really has none."], "structure": {"cell": {"a": 16.908, "b": 3.965, "c": 8.027, "beta": 100.15}, "sites": [["Mn", "4i", 0.3298, 0, 0.657], ["Sn", "2a", 0, 0, 0], ["Br", "4i", 0.1772, 0, 0.1137], ["Br", "4i", 0.1685, 0, 0.5751], ["Br", "4i", 0.4915, 0, 0.724]], "relaxed_in": "r²SCAN+U+rVV10 (U = 1.7 eV on Mn)", "starting_structure": "a calculated one from the Alexandria database"}, "values": {"band_gap_eV": 3.21, "gap_type": "indirect", "least_direct_gap_eV": 3.53, "band_gap_with_spin_orbit_eV": 3.16, "sizes_of_the_largest_moments_within_atomic_spheres_μB": {"Mn": 4.57}}, "ground_state": {"method": "r²SCAN+U+rVV10", "program": "dft", "energy_above_hull_meV_per_atom": 30, "band_gap_eV": 2.74, "band_gap_with_spin_orbit_eV": 2.69, "magnetic_order": "antiferromagnetic"}, "notes_on_the_results": {"notes": ["The gap with spin–orbit coupling is HSE06's, less the 0.05 eV that the coupling takes from the gap in r²SCAN+U+rVV10 on this structure."]}, "run_times": {"this_property": ["HSE06 single point with band energies (18 atoms, 18 k-points, bands at 7 k-points, spin-polarised): 56 s on 16 vCPUs (Intel Xeon).", "PBEsol+U single point (18 atoms, 6 k-points, spin-polarised): 6 s on 4 vCPUs (AMD EPYC).", "HSE06 single point (18 atoms, 18 k-points, spin-polarised): 29 s on 16 vCPUs (AMD EPYC).", "Together these used 23 vCPU-minutes."]}}